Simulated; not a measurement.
{"formula": "K3PO3S", "space_group": "R3c", "property": "elastic stiffness", "method": {"name": "r²SCAN, from the stresses under strains of about 1% with the atoms relaxed, at 0 K", "program": "dft", "known_error": "In our tests of r²SCAN on semiconductors and insulators without moments, the bulk modulus was typically 6% from the measured one (167 crystals), and the shear modulus 4%, mostly too high (57)."}, "notes": ["The constants are the independent ones, in Voigt's notation, with x along a and y in the plane of a and b.", "The first three moduli are a polycrystal's, as Hill's means of Reuss's and Voigt's bounds, and they give the sound speeds and the Debye temperature. The hydrostatic bulk modulus is a single crystal's, in the limit of zero pressure. The minimum conductivity is Cahill's estimate of what vibrations alone would carry in the same solid fully disordered, at high temperature, and isn't the crystal's.", "An elastically stable crystal can still have unstable vibrations.", "The remaining notes are on the crystal's structure and ground state.", "The gap in r²SCAN is typically 20 to 30% too narrow, by our tests."], "caution": "The crystal's structure or ground state is in some doubt; see the notes after the results.", "values": {"bulk_modulus_GPa": 30.8, "shear_modulus_GPa": 15.4, "young_modulus_GPa": 39.6, "poisson_ratio": 0.29, "elastically_stable": true, "elastic_constants_GPa": {"C11": 53.0, "C12": 20.5, "C13": 22.4, "C33": 41.8, "C44": 17.2, "C14": 1.0}, "density_g_per_cm3": 2.33, "hydrostatic_bulk_modulus_GPa": 30.6, "bulk_modulus_bounds_GPa": [30.6, 30.9], "shear_modulus_bounds_GPa": [15.2, 15.6], "universal_anisotropy_index": 0.16, "bulk_over_shear_modulus": 2.0, "young_moduli_along_x_y_z_GPa": [39.2, 39.2, 28.1], "linear_compressibilities_along_x_y_z_per_TPa": [9.38, 9.38, 13.9], "longitudinal_sound_speed_km_per_s": 4.69, "transverse_sound_speed_km_per_s": 2.57, "mean_sound_speed_km_per_s": 2.87, "debye_temperature_K": 313, "minimum_lattice_thermal_conductivity_W_per_m_K": 0.73}, "structure": {"cell": {"a": 9.295, "c": 13.035}, "sites": [["K", "18b", 0.0015, 0.311, 0], ["P", "6a", 0, 0, 0.2887], ["O", "18b", 0.0081, 0.1616, 0.8237], ["S", "6a", 0, 0, 0.1262]], "relaxed_in": "r²SCAN", "starting_structure": "a calculated one, made by putting other elements into a structure from the Materials Project or the Crystallography Open Database and relaxing it with the learned potential PET-OMat"}, "ground_state": {"method": "r²SCAN", "program": "dft", "energy_above_hull_meV_per_atom": 12, "magnetic_order": "none"}, "notes_on_the_results": {"notes": ["The remaining notes are on the crystal's structure and ground state.", "The crystal lies 12 meV per atom above another structure of this formula, one from OQMD in space group P2_1/m."]}, "run_times": {"this_property": ["r²SCAN relaxation in a fixed cell for the elastic constants, 5 runs (16 atoms, 80 k-points): from 10 s (4 steps) to 33 s (3 steps) on 16 vCPUs, summing to 1.7 min."]}}